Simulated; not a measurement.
{"formula": "Ca5Ga2Sb6", "space_group": "Pbam", "property": "point defect", "of": {"defect": "As on Sb's site", "site": ["Sb", "4h", 0.1553, 0.0922, 0.5]}, "method": {"name": "HSE06 supercell at one k-point, with the atoms held where r²SCAN+rVV10 left them after a search in PBEsol, and corrected for its size", "program": "VASP 6.6.1, with our DFT code for the band gap and the permittivities, and pydefect 0.10.1 for the correction"}, "notes": ["An electron that might trap itself beside it wasn't sought. Only the nearest neighbours are listed, so longer bonds may be left out.", "The remaining notes are on the crystal's structure and ground state.", "The ground state's band edges weren't searched for again with spin–orbit coupling, so its gap with that may be too wide. The ground state's two gaps alone don't show whether spin–orbit coupling has inverted the bands."], "caution": "Some of these results are doubtful; see the notes after them.", "values": {"host_band_gap_eV": 0.37, "stable_charges": [0], "transition_levels": []}, "structure": {"cell": {"a": 12.056, "b": 13.959, "c": 4.439}, "sites": [["Ca", "2a", 0, 0, 0], ["Ca", "4g", 0.0914, 0.2475, 0], ["Ca", "4g", 0.1726, 0.516, 0], ["Ga", "4h", 0.1704, 0.7113, 0.5], ["Sb", "4g", 0.1624, 0.8219, 0], ["Sb", "4h", 0.0242, 0.4002, 0.5], ["Sb", "4h", 0.1553, 0.0922, 0.5]], "relaxed_in": "r²SCAN+rVV10", "starting_structure": "a calculated one from the Materials Project"}, "ground_state": {"method": "r²SCAN+rVV10", "program": "our DFT code", "energy_above_hull_meV_per_atom": 0, "magnetic_order": "none"}, "notes_on_the_results": {"notes": ["Charges from +2 to −2 were calculated, in a supercell of 78 atoms whose images lie 12.1 Å apart. There, at one mean-value k-point, away from Γ, VASP relaxed 17 defect structures with PBEsol, and then, with r²SCAN+rVV10, the best at each charge that the defect held. A relaxation stops, often at its first step in the second functional, once it is predicted to gain under 4 meV more in the first or 8 meV in the second, and that gain is counted. One that runs out of steps may have up to 50 meV left. The size correction (after Kumagai and Oba) uses a static permittivity of 17 to 21 by axis, from our DFT code's perturbation theory with r²SCAN. That functional gives this crystal a direct gap of only 0.14 eV, so the permittivity is a rough one, from a coarse k-mesh that avoids the points of high symmetry. Of three sites it is on the one that is lowest at a charge of 0, by 0.13 and 0.13 eV in PBEsol. Its other charges were started only there, and on another site its levels may differ.", "VASP then ran HSE06 on one of the defect's structures and on the perfect cell, with the atoms held. Those are the states that were stable in r²SCAN or might become so, and the hybrid hasn't tested any other charge. The valence-band top is the perfect cell's highest level, moved by r²SCAN's step from its k-point to the true top, and the gap of 0.4 eV is HSE06's by our DFT code. These values leave out spin–orbit coupling, which narrows the ground state's gap by 0.04 eV.", "The defect is neutral at every Fermi level, with no level found in the gap. No positive state was found to be stable in the gap. No negative state was found to be stable in the gap.", "Counting from the valence-band top, the study from r²SCAN+rVV10's energies, in the same gap, has no level in the gap.", "At a charge of 0, it has 1 Ga at 2.50 Å and 6 Ca at 3.07 to 3.13 Å, where Sb had 1 Ga at 2.68 Å and 6 Ca at 3.18 to 3.22 Å.", "The remaining notes are on the crystal's structure and ground state.", "In r²SCAN+rVV10, a gap as narrow as this crystal's is often half the real one, or less."], "on_the_method": {"known_error": "This sort of defect wasn't checked systematically, but donors' levels deeper than 0.1 eV were 0.3 eV from measured ones on average, and anion vacancies' 0.5 eV."}}, "run_times": {"this_property": ["Our DFT code, r²SCAN single point (26 atoms, 12 k-points): 32 s on 4 vCPUs (AMD EPYC).", "Our DFT code, r²SCAN single point (26 atoms, 81 k-points): 24 s on 16 vCPUs (AMD EPYC).", "Our DFT code, r²SCAN single point with band energies, 4 runs (26 atoms, 40 k-points): from 21 s (bands at 7 k-points) to 43 s (bands at 71 k-points) on 16 vCPUs (AMD EPYC), summing to 1.8 min.", "Our DFT code, HSE06 single point with band energies, 3 runs (26 atoms, 12 k-points): from 6.2 min (bands at 3 k-points) to 8.9 min (bands at 6 k-points) on 32 vCPUs (AMD EPYC), summing to 22 min.", "Our DFT code, r²SCAN single point with band energies (26 atoms, 32 k-points, bands at 4 k-points): 18 s on 16 vCPUs (AMD EPYC).", "Our DFT code, r²SCAN DFPT permittivity and Born charges with their ground state (26 atoms, 12 k-points): 11 min on 16 vCPUs (AMD EPYC).", "Our DFT code, r²SCAN DFPT Γ-point phonons with their ground state (26 atoms, 12 k-points): 43 min on 16 vCPUs (AMD EPYC).", "pydefect, finite-size charge corrections, 12 runs: 2 to 3 s each on 4 vCPUs (AMD EPYC), summing to 30 s.", "Its runs, timed or not, include those on the perfect crystal, and the semilocal search for the defect's structures."]}}